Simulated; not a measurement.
{"series": "The ions of IrHClₙ, in the gas", "what_changes": "the number of Cl ligands, n", "about": "These values are gathered from the members' own records, and the series may have further members that aren't given here. A pair of members is compared in the methods that have both. The methods disagree on it if two put it in opposite orders, each by more than any stated margin, and it's otherwise too close to tell if one is within that margin. Signs are counted likewise. A percentage is null where the mean size is within the margin. Agreement between methods doesn't show that they're right.", "quantities": [{"quantity": "the vertical ionisation energy, in eV", "methods_and_checks": ["Single points in PySCF, in a triple-zeta basis with diffuse functions (quadruple zeta for CCSD(T)), on ωB97X-D3(BJ) structures, with a shared spin–orbit shift and, unless the value is vertical, zero-point energy. A member may never have been made. The check that follows covers only the members that are marked as within it. On 24 measured vertical ionisation energies of transition metals' compounds (d⁰ and d¹⁰ halides and oxides, metallocenes and two carbonyls), ωB97M-V is off by a mean of 0.22 eV (2.3%), which passes the limit of 5% that was set beforehand, as do its trends."], "members": [{"member": "IrH", "ωB97M-V": 8.81, "PBE0-D3(BJ)": 8.82, "r²SCAN-D4": 8.83, "B2GP-PLYP-D3(BJ)": 8.82, "CCSD(T)": 8.74}, {"member": "IrHCl", "ωB97M-V": 9.17, "PBE0-D3(BJ)": 9.08, "r²SCAN-D4": 9.01, "B2GP-PLYP-D3(BJ)": 9.19, "CCSD(T)": 9.13}, {"member": "IrHCl2", "ωB97M-V": 9.8, "PBE0-D3(BJ)": 9.59, "r²SCAN-D4": 9.48, "B2GP-PLYP-D3(BJ)": 9.66, "CCSD(T)": 9.77}, {"member": "IrHCl3", "note": "In ωB97M-V, IrHCl3⁺ at the neutral's structure is a mixture of spins (⟨S²⟩ is 0.23, against 0.00 for a pure singlet), and no energy is corrected for that.", "ωB97M-V": 9.66, "PBE0-D3(BJ)": 9.43, "r²SCAN-D4": 9.17, "B2GP-PLYP-D3(BJ)": 9.32, "CCSD(T)": 9.45}], "agreement": {"margin": 0.05, "all methods": {"on_each_member's_sign": {"agree": 4, "disagree": 0}, "on_each_pair's_order": {"agree": 6, "disagree": 0}}, "PBE0-D3(BJ) against ωB97M-V": {"on_each_member's_sign": {"agree": 4, "disagree": 0}, "on_each_pair's_order": {"agree": 6, "disagree": 0}, "mean_difference": -0.13, "mean_absolute_difference_as_percent_of_the_mean_size": 1.4, "mean_absolute_difference_in_changes_between_members_as_percent_of_their_mean_size": 24.3}, "r²SCAN-D4 against ωB97M-V": {"on_each_member's_sign": {"agree": 4, "disagree": 0}, "on_each_pair's_order": {"agree": 6, "disagree": 0}, "mean_difference": -0.238, "mean_absolute_difference_as_percent_of_the_mean_size": 2.6, "mean_absolute_difference_in_changes_between_members_as_percent_of_their_mean_size": 48.8}, "B2GP-PLYP-D3(BJ) against ωB97M-V": {"on_each_member's_sign": {"agree": 4, "disagree": 0}, "on_each_pair's_order": {"agree": 6, "disagree": 0}, "mean_difference": -0.113, "mean_absolute_difference_as_percent_of_the_mean_size": 1.4, "mean_absolute_difference_in_changes_between_members_as_percent_of_their_mean_size": 35.5}, "CCSD(T) against ωB97M-V": {"on_each_member's_sign": {"agree": 4, "disagree": 0}, "on_each_pair's_order": {"agree": 6, "disagree": 0}, "mean_difference": -0.0875, "mean_absolute_difference_as_percent_of_the_mean_size": 0.9, "mean_absolute_difference_in_changes_between_members_as_percent_of_their_mean_size": 16.5}}}, {"quantity": "the adiabatic ionisation energy, in eV", "methods_and_checks": ["Single points in PySCF, in a triple-zeta basis with diffuse functions (quadruple zeta for CCSD(T)), on ωB97X-D3(BJ) structures, with a shared spin–orbit shift and, unless the value is vertical, zero-point energy. A member may never have been made. Each ion has the lowest form that any start reached. Other isomers weren't searched for, and may lie lower. The check that follows covers only the members that are marked as within it. On 23 measured adiabatic ionisation energies of transition metals' compounds (small oxides, carbonyls, Cp compounds and three monofluorides), ωB97M-V is off by a mean of 0.22 eV (2.9%), which passes the limit of 5% that was set beforehand, as do its trends."], "members": [{"member": "IrH", "ωB97M-V": 8.81, "PBE0-D3(BJ)": 8.82, "r²SCAN-D4": 8.83, "B2GP-PLYP-D3(BJ)": 8.82, "CCSD(T)": 8.74}, {"member": "IrHCl", "ωB97M-V": 9.06, "PBE0-D3(BJ)": 8.97, "r²SCAN-D4": 8.92, "B2GP-PLYP-D3(BJ)": 9.05, "CCSD(T)": 9.03}, {"member": "IrHCl2", "ωB97M-V": 9.76, "PBE0-D3(BJ)": 9.54, "r²SCAN-D4": 9.45, "B2GP-PLYP-D3(BJ)": 9.62, "CCSD(T)": 9.73}, {"member": "IrHCl3", "ωB97M-V": 9.27, "PBE0-D3(BJ)": 9.1, "r²SCAN-D4": 8.95, "B2GP-PLYP-D3(BJ)": 8.98, "CCSD(T)": 9.12}], "agreement": {"margin": 0.05, "all methods": {"on_each_member's_sign": {"agree": 4, "disagree": 0}, "on_each_pair's_order": {"agree": 5, "disagree": 1}}, "PBE0-D3(BJ) against ωB97M-V": {"on_each_member's_sign": {"agree": 4, "disagree": 0}, "on_each_pair's_order": {"agree": 6, "disagree": 0}, "mean_difference": -0.118, "mean_absolute_difference_as_percent_of_the_mean_size": 1.3, "mean_absolute_difference_in_changes_between_members_as_percent_of_their_mean_size": 25.2}, "r²SCAN-D4 against ωB97M-V": {"on_each_member's_sign": {"agree": 4, "disagree": 0}, "on_each_pair's_order": {"agree": 5, "disagree": 0, "too_close_to_tell": 1}, "mean_difference": -0.188, "mean_absolute_difference_as_percent_of_the_mean_size": 2.1, "mean_absolute_difference_in_changes_between_members_as_percent_of_their_mean_size": 38.9}, "B2GP-PLYP-D3(BJ) against ωB97M-V": {"on_each_member's_sign": {"agree": 4, "disagree": 0}, "on_each_pair's_order": {"agree": 5, "disagree": 1}, "mean_difference": -0.107, "mean_absolute_difference_as_percent_of_the_mean_size": 1.2, "mean_absolute_difference_in_changes_between_members_as_percent_of_their_mean_size": 33.7}, "CCSD(T) against ωB97M-V": {"on_each_member's_sign": {"agree": 4, "disagree": 0}, "on_each_pair's_order": {"agree": 6, "disagree": 0}, "mean_difference": -0.07, "mean_absolute_difference_as_percent_of_the_mean_size": 0.8, "mean_absolute_difference_in_changes_between_members_as_percent_of_their_mean_size": 13.1}}}, {"quantity": "the adiabatic electron affinity, in eV", "methods_and_checks": ["Single points in PySCF, in a triple-zeta basis with diffuse functions (quadruple zeta for CCSD(T)), on ωB97X-D3(BJ) structures, with a shared spin–orbit shift and, unless the value is vertical, zero-point energy. A member may never have been made. Each ion has the lowest form that any start reached. Other isomers weren't searched for, and may lie lower. The check that follows covers only the members that are marked as within it. On 36 measured adiabatic electron affinities of transition metals' compounds (mostly oxides and carbonyls, with only two halides), ωB97M-V is off by a mean of 0.20 eV (9.8%), which passes the limit of 12% that was set beforehand, as do its trends."], "members": [{"member": "IrH", "note": "The spin–orbit shift, which is only rough for a transition metal's ions, is 0.11 eV for this value. In the reference determinant of B2GP-PLYP-D3(BJ), IrH⁻ is a mixture of spins (⟨S²⟩ is 1.06, against 0.75 for a pure doublet), which makes B2GP-PLYP-D3(BJ) less sure.", "ωB97M-V": 1.14, "PBE0-D3(BJ)": 1.19, "r²SCAN-D4": 1.3, "B2GP-PLYP-D3(BJ)": 1.18, "CCSD(T)": 1.42}, {"member": "IrHCl", "ωB97M-V": 2.72, "PBE0-D3(BJ)": 2.6, "r²SCAN-D4": 2.68, "B2GP-PLYP-D3(BJ)": 2.7, "CCSD(T)": 2.72}, {"member": "IrHCl2", "ωB97M-V": 3.0, "PBE0-D3(BJ)": 2.82, "r²SCAN-D4": 2.7, "B2GP-PLYP-D3(BJ)": 2.95, "CCSD(T)": 2.97}, {"member": "IrHCl3", "ωB97M-V": 3.59, "PBE0-D3(BJ)": 3.32, "r²SCAN-D4": 3.14, "B2GP-PLYP-D3(BJ)": 3.41, "CCSD(T)": 3.53}], "agreement": {"margin": 0.05, "all methods": {"on_each_member's_sign": {"agree": 4, "disagree": 0}, "on_each_pair's_order": {"agree": 5, "disagree": 0, "too_close_to_tell": 1}}, "PBE0-D3(BJ) against ωB97M-V": {"on_each_member's_sign": {"agree": 4, "disagree": 0}, "on_each_pair's_order": {"agree": 6, "disagree": 0}, "mean_difference": -0.13, "mean_absolute_difference_as_percent_of_the_mean_size": 5.9, "mean_absolute_difference_in_changes_between_members_as_percent_of_their_mean_size": 13.4}, "r²SCAN-D4 against ωB97M-V": {"on_each_member's_sign": {"agree": 4, "disagree": 0}, "on_each_pair's_order": {"agree": 5, "disagree": 0, "too_close_to_tell": 1}, "mean_difference": -0.157, "mean_absolute_difference_as_percent_of_the_mean_size": 9.1, "mean_absolute_difference_in_changes_between_members_as_percent_of_their_mean_size": 27.4}, "B2GP-PLYP-D3(BJ) against ωB97M-V": {"on_each_member's_sign": {"agree": 4, "disagree": 0}, "on_each_pair's_order": {"agree": 6, "disagree": 0}, "mean_difference": -0.0525, "mean_absolute_difference_as_percent_of_the_mean_size": 2.8, "mean_absolute_difference_in_changes_between_members_as_percent_of_their_mean_size": 9.0}, "CCSD(T) against ωB97M-V": {"on_each_member's_sign": {"agree": 4, "disagree": 0}, "on_each_pair's_order": {"agree": 6, "disagree": 0}, "mean_difference": 0.0475, "mean_absolute_difference_as_percent_of_the_mean_size": 3.5, "mean_absolute_difference_in_changes_between_members_as_percent_of_their_mean_size": 13.8}}}, {"quantity": "the peak of the total cross section for ionisation by electrons, in Å²", "methods_and_checks": ["The binary-encounter-Bethe (BEB) model, on PySCF's Hartree–Fock orbitals with its threshold moved to DFT's ionisation energy, or on G₀W₀'s levels from ωB97X-D3(BJ). Both have core potentials beyond Ne. On 1 measured peak cross section of a transition metal's compound, BEB on Hartree–Fock's levels is off by 0.30 Å² (2.0%), but that is too few to judge."], "members": [{"member": "IrH", "BEB on Hartree–Fock's levels": 7.54, "BEB on G₀W₀'s levels": 8.66}, {"member": "IrHCl", "BEB on Hartree–Fock's levels": 9.84, "BEB on G₀W₀'s levels": 11.4}, {"member": "IrHCl2", "BEB on Hartree–Fock's levels": 11.3, "BEB on G₀W₀'s levels": 13.5}, {"member": "IrHCl3", "BEB on Hartree–Fock's levels": 13.9, "BEB on G₀W₀'s levels": 16.7}], "agreement": {"BEB on G₀W₀'s levels against BEB on Hartree–Fock's levels": {"on_each_member's_sign": {"agree": 4, "disagree": 0}, "on_each_pair's_order": {"agree": 6, "disagree": 0}, "mean_difference": 1.92, "mean_absolute_difference_as_percent_of_the_mean_size": 18.0, "mean_absolute_difference_in_changes_between_members_as_percent_of_their_mean_size": 27.7}}}, {"quantity": "the mean static electronic polarisability, in Å³", "methods_and_checks": ["ωB97M-V without its VV10 term, in PySCF, with all electrons in x2c-TZVPPall and diffuse functions. The polarisability is the electronic part alone, from the dipole in small static fields. The check that follows covers only the members that are marked as within it. On 16 measured polarisabilities (of hydrides, halides, three metallocenes and OsO4), ωB97M-V is off by a mean of 0.31 Å³ (3.6%), which passes the limit of 6% that was set beforehand, as do its trends."], "members": [{"member": "IrH", "ωB97M-V": 6.02}, {"member": "IrHCl", "note": "It has no value, since the dipole didn't change linearly with the field."}, {"member": "IrHCl2", "ωB97M-V": 10.5}, {"member": "IrHCl3", "ωB97M-V": 13.0}]}]}